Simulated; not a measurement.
{"formula": "PaSiBr", "space_group": "R-3m", "property": "magnetic ordering temperature, exchange couplings and magnons", "method": {"name": "r²SCAN linear response, with a classical Monte Carlo", "program": "The DFT code and UppASD 6.0.2", "known_error": "Our tests had too few crystals with such spins to give its error, but a weak ferromagnet's temperature can be over ten times too high."}, "notes": ["These values belong to the calculated collinear order, which may well not be the real one, and another order would have others.", "The spins are turned slightly, with all the electrons free to relax, and the energy is mapped on E = −Σ J e·e over pairs of unit vectors, so a positive J favours parallel spins.", "The response is on a k-mesh of 784 points, with 72 empty bands and a smearing of 0.1 eV.", "The Curie–Weiss temperature is much rougher than an ordering temperature, and can have the wrong sign where couplings compete.", "The remaining notes are on the crystal's structure and ground state.", "Few compounds of Pa have been made, so a missing competing phase is likelier than usual.", "A partly filled 5f shell has several states in r²SCAN, and a calculation can end in one that is up to 0.1 eV per atom above the lowest, with another gap and another ranking of the magnetic orders. In our tests, r²SCAN's volumes for metals with moments on uranium, plutonium or americium ran from 6% too small to 15% too large.", "The ground state's moments on protactinium are the spins alone, without the orbital moments that spin–orbit coupling brings. The real moments on protactinium, and their order, may be quite different, and in many such metals they vanish.", "DFT can miss strong correlation in the 5f bands of protactinium, so the real states at the Fermi level may be quite different.", "Without a U, r²SCAN+rVV10 can turn an insulating oxide or halide with moments into a metal.", "r²SCAN+rVV10 can give a metal moments that are too large, or that the real one lacks, and can choose the wrong order."], "caution": "Some of these results are doubtful; see the notes after them.", "structure": {"cell": {"a": 4.024, "c": 32.015}, "sites": [["Pa", "6c", 0, 0, 0.0562], ["Si", "6c", 0, 0, 0.3338], ["Br", "6c", 0, 0, 0.2151]], "relaxed_in": "r²SCAN+rVV10", "starting_structure": "a calculated one from the Open Quantum Materials Database"}, "values": {"curie_temperature_K": null}, "ground_state": {"method": "r²SCAN+rVV10", "program": "dft", "energy_above_hull_meV_per_atom": 8, "magnetic_order": "ferromagnetic", "kind_of_order_is_decided_in_this_method": false}, "notes_on_the_results": {"notes": ["Because of the f moments of Pa, none of the figures below is given as a value.", "An oxide or a halide without a gap is often a false metal, whose couplings can be far from the real crystal's.", "In this calculation it is a metal. Its spins are Pa 1.05 μB, with what they induce around them. Spin–orbit coupling is left out, and the functional describes the f moments of Pa badly, so what follows may be far from the truth.", "The chief couplings in meV, each with the first atom's number of such neighbours: Pa–Pa −1.1 (1 at 3.60 Å), +11.8 (6 at 4.02 Å), +4.7 (6 at 5.40 Å), −0.6 (6 at 7.84 Å), +0.7 (6 at 8.05 Å), +1.2 (6 at 8.82 Å). They are chosen by strength, number and nearness, and the strongest left out is Pa–Pa −0.8 (6 at 12.07 Å).", "All of one atom's couplings add up to: Pa +102 meV. The model fades them out between 7 and 14 Å, and each sum is of the faded ones, though the chief couplings are given whole.", "This order isn't quite stable in the model, but cooling it in UppASD finds nothing that is lower by a thousandth of its energy.", "In a classical Monte Carlo (UppASD) it orders at 268 K, against 396 K in mean field. In one direction its order has next to no stiffness, since its layers or chains are hardly coupled or since couplings cancel, and a lone layer or chain of such spins never quite orders. So the Monte Carlo's figure is only an estimate: the temperature at which the order spreads across the finite sample that was simulated, or across one of its layers. Whether and where the real crystal orders would depend on its anisotropy and on quantum fluctuations, which are left out. The Curie–Weiss temperature is +396 K.", "Magnons, by UppASD's linear spin-wave theory without anisotropy: their band is 312 meV wide, and some spins twist almost freely, at least in one direction, so no stiffness is given for the long waves. The higher magnons would be broadened by the electrons' spin flips. The model holds these small moments at a fixed size, so its magnons may be far off.", "The remaining notes are on the crystal's structure and ground state.", "The magnetic order is undecided, since the lowest states are too close to rank with confidence.", "Spin–orbit coupling takes the ground state's density of states at the Fermi level from 0.49 to 0.88 per eV per atom. So large a change may come from a sharp peak, and is then unreliable."]}, "run_times": {"this_property": ["r²SCAN single point (6 atoms, 98 k-points, spin-polarised, light settings): 13 s on 4 vCPUs (Intel Xeon).", "r²SCAN single point with exchange couplings (6 atoms, 784 k-points, spin-polarised): 11 min on 16 vCPUs (Intel Xeon).", "UppASD, classical Heisenberg Monte Carlo temperature scan with the model's ground state and spin waves (2 spins and 145 couplings per cell, supercells of some thousands of spins): 37 s on 16 vCPUs (AMD EPYC).", "Together these used 3.1 vCPU-hours."]}}